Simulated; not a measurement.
{"formula": "GeSe", "space_group": "Pnma", "property": "relaxed structure and ground state", "method": {"name": "MS2", "program": "VASP 6.6.1", "in_general": "The crystal is relaxed with density functional theory in VASP, a plane-wave PAW code, using MS2, a meta-GGA functional, with spin. DFT starts from a learned potential's guess (PET-MAD or PET-OMat) where that lies near the starting structure, and from the starting structure too where the guess goes far. A few collinear magnetic orders are tried wherever a moment survives, and the relaxation keeps the starting symmetry unless such an order lowers it. All this is at 0 K, for perfectly ordered crystals, without zero-point energy, spin–orbit coupling, a Hubbard U or long-range dispersion forces. VASP gives the energies, forces and stresses, and our own optimiser moves the atoms and the cell, with the stress corrected for the finite cutoff. In our tests, runs on one structure settled in states up to 0.17 eV per atom apart, and volumes were up to 8% too small."}, "values": {"volume_Å3_per_atom": 22.66, "density_g_per_cm3": 5.55, "formation_energy_eV_per_atom": -0.174, "band_gap_eV": 0.85, "least_direct_gap_eV": 0.87, "magnetic_order": "none"}, "structure": {"cell": {"a": 10.747, "b": 3.815, "c": 4.422}, "sites": [["Ge", "4c", 0.1183, 0.25, 0.1099], ["Se", "4c", 0.3523, 0.25, 0.9922]], "relaxed_in": "MS2", "starting_structure": "a measured one from the Crystallography Open Database", "before_relaxation": {"space_group": "Pnma", "cell": {"a": 10.79, "b": 3.82, "c": 4.38}, "sites": [["Ge", "4c", 0.121, 0.25, 0.106], ["Se", "4c", 0.352, 0.25, 0.997]]}}, "measured": ["Measured at an unlisted temperature: a = 10.790 Å, b = 3.820 Å and c = 4.380 Å (Okazaki, Journal of the Physical Society of Japan 13, 1151, 1958; COD 1528768). The relaxed volume is 0.4% larger. In the measured cell, the relaxed fractional coordinates put every atom within 0.04 Å of its measured place."], "notes_on_the_results": {"notes": ["Relaxed GeSe: space group Pnma, 8 atoms in the primitive cell, 22.66 Å³ per atom, 5.55 g/cm³", "Neighbours: Ge has 3 Se at 2.57 Å [GeSe₃ trigonal pyramid]. Se has 3 Ge at 2.57 Å. The shortest Ge–Ge distance is 3.32 Å.", "The strongest bonds, judged by their lengths, form layers, and the shortest contact between those is Ge–Ge at 3.32 Å.", "Formation energy: −0.174 eV per atom, from Ge (space group Fd-3m) and trigonal Se (space group P3_121).", "Magnetism: no moments survive from a start with parallel spins.", "Band gap (MS2): 0.85 eV, indirect, from a point near k = (0, 0, 0.32) to Γ. The least direct gap is 0.87 eV, at Γ. Here k is in the reciprocal axes of the conventional cell."]}, "run_times": {"this_calculation": ["VASP, MS2 single point (8 atoms, 24 k-points, spin-polarised, light settings): 3.0 min on 4 vCPUs (AMD EPYC).", "The learned potential PET-OMat, finite-difference Hessian to precondition DFT's relaxation, 2 runs (8 atoms): 9 to 16 s each on 4 vCPUs (Intel Xeon).", "VASP, MS2 relaxation, 2 runs (8 atoms): 5.4 min (120 k-points, 4 steps) and 8.0 min (60 k-points, 7 steps) on 16 vCPUs (Intel Xeon).", "VASP, MS2 single point with band energies (8 atoms, 120 k-points, bands at 182 k-points): 6.0 min on 16 vCPUs (Intel Xeon).", "Together these used 5.4 vCPU-hours."]}}